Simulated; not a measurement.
{"formula": "MgNi2In2", "space_group": "Pmmn", "property": "plasma frequency and Fermi velocity", "method": {"name": "r²SCAN", "program": "The DFT code and BoltzTraP2 26.3.1", "known_error": "In our tests on 28 metals, its plasma frequencies missed the measured ones by 13% in the median and were mostly too high, most of all in the magnets Fe and FeSn, at 1.7 and 2.6 times the measured."}, "notes": ["BoltzTraP2 interpolated the bands from 1331 irreducible k-points. The sums over the Fermi surface are at 300 K, without spin–orbit coupling. The plasma frequency is Drude's, unscreened. All electrons are taken to have one mean free path λ, which isn't calculated. Correlations that make electrons heavier are left out."], "caution": "The crystal's structure or ground state is in some doubt; see the notes after the results.", "values": {"plasma_frequency_eV": 5.83, "rms_fermi_velocity_1e5_m_per_s": 6.57, "resistivity_times_mean_free_path_1e-16_ohm_m2": 9.92, "lowest_plasma_frequency_eV": 5.21, "highest_plasma_frequency_eV": 6.35, "resistivity_times_mean_free_path_along_best_axis_1e-16_ohm_m2": 8.35, "resistivity_times_mean_free_path_along_worst_axis_1e-16_ohm_m2": 13.3}, "structure": {"origin_choice": 2, "cell": {"a": 4.314, "b": 4.334, "c": 9.208}, "sites": [["Mg", "2a", 0.25, 0.25, 0.1704], ["Ni", "2b", 0.25, 0.75, 0.0117], ["Ni", "2b", 0.25, 0.75, 0.3296], ["In", "2a", 0.25, 0.25, 0.4985], ["In", "2a", 0.25, 0.25, 0.8323]], "relaxed_in": "r²SCAN", "starting_structure": "a calculated one from the Alexandria database"}, "ground_state": {"method": "r²SCAN", "program": "dft", "energy_above_hull_meV_per_atom": 42, "magnetic_order": "none"}, "notes_on_the_results": {"notes": ["The plasma frequency is 6.35 eV along a, 5.89 along b and 5.21 along c, with a root mean square of 5.83. On their own k-mesh, these sums have 0.52 states per eV and atom at the Fermi level.", "The resistivity times λ is 8.35 × 10⁻¹⁶ Ω m² along a, 9.31 along b and 13.3 along c, with a harmonic mean of 9.92.", "The remaining notes are on the crystal's structure and ground state.", "Another structure of this formula, one built by analogy with a form of MgPd₂In₂, in space group P-3m1, lies 37 meV per atom below the crystal."]}, "run_times": {"this_property": ["r²SCAN single point with band energies, 7 runs (10 atoms, 294 k-points): from 7 s (bands at 216 k-points) to 32 s (bands at 1,331 k-points) on 16 vCPUs (AMD EPYC), summing to 2.2 min.", "BoltzTraP2, band interpolation and Boltzmann transport, 4 runs (10 atoms, 8 bands): from 7 s (90 irreducible k-points) to 16 s (1,331 irreducible k-points) on 4 vCPUs (AMD EPYC), summing to 39 s.", "Together these used 38 vCPU-minutes."]}}